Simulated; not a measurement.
{"formula": "La2NiRhGe4", "space_group": "Amm2", "property": "surface energy and work function", "of": {"face": "(0 0 1)", "terminations": ["half a plane of Ge, with La at 1.11 Å beneath it as cut", "half a plane of Ge, with Ge at 1.45 Å and La at 2.61 Å beneath it as cut"]}, "method": {"name": "r²SCAN on a slab", "program": "dft", "known_error": "In our r²SCAN tests, work functions were 0.2 eV too low on average and up to 0.7 (37 faces of 16 crystals), and five elements' mean surface energies within 21% of measurement; compounds' are untested."}, "notes": ["The slab has no spin, so any moment that Ni would take up at the face is left out.", "The surface stress is rough: in our test on one face of a metal, it went from 0.8 to 1.9 N/m with the mesh and the thickness.", "The cut leaves half of one plane on each side, and a face that ends in a whole plane can have very different values.", "The cut breaks 26.7 La–Ge (3.25 to 3.40 Å), 5.3 Ge–Ge (2.59 Å) and 2.7 Ni–Ge (2.34 Å) bonds per nm², for the two new faces together.", "The slab's two sides differ, so its energy and stress are their means, and any pair of numbers is in the order of the terminations.", "The slab is bare and stoichiometric. A learned potential (PET-OMat) chose its cut and starting positions, from which r²SCAN relaxed it, with its middle held. A reconstruction may have been missed, and no other thickness was tried."], "structure": {"cell": {"a": 4.289, "b": 4.363, "c": 17.106}, "sites": [["La", "2a", 0, 0, 0], ["La", "2b", 0.5, 0, 0.2173], ["Ni", "2a", 0, 0, 0.7896], ["Rh", "2b", 0.5, 0, 0.4258], ["Ge", "2a", 0, 0, 0.3542], ["Ge", "2a", 0, 0, 0.6525], ["Ge", "2b", 0.5, 0, 0.5678], ["Ge", "2b", 0.5, 0, 0.854]], "relaxed_in": "r²SCAN", "starting_structure": "a calculated one from the Open Quantum Materials Database", "slab": {"atoms": 32, "thickness_A": 17.1, "surface_cell": {"a": 6.12, "b": 6.12, "gamma": 89.0}}}, "values": {"mean_surface_energy_J_per_m2": 1.39, "work_function_eV": [3.85, 5.11], "mean_tensile_surface_stress_averaged_over_directions_N_per_m": 0.2, "outer_atoms_move_out_from_slab_middle_A": [{"Ge": -0.15}, {"Ge": -0.02}]}, "ground_state": {"method": "r²SCAN", "program": "dft", "energy_above_hull_meV_per_atom": 1, "magnetic_order": "none"}, "notes_on_the_results": {"notes": ["Another cut of this face gives 1.38 J/m², as the mean of its two sides.", "Another cut of this face gives 1.44 J/m², as the mean of its two sides."]}, "run_times": {"this_property": ["The learned potential PET-OMat, first guess at the structure, which DFT may not use (8 atoms): 8 s on 4 vCPUs (AMD EPYC).", "The learned potential PET-OMat, screening and relaxations of candidate slabs, 4 runs (at most 112 atoms): from 18 s (1 face) to 3.0 min (13 faces) on 16 vCPUs, summing to 4.4 min.", "r²SCAN relaxation in a fixed cell, 5 runs (cell with vacuum): from 26 s (16 atoms, 81 k-points, 4 steps) to 78 s (32 atoms, 45 k-points, 6 steps) on 16 vCPUs (AMD EPYC), summing to 4.7 min.", "r²SCAN single point, 10 runs: from 27 s (8 atoms, 1,456 k-points) to 89 s (24 atoms, 91 k-points, cell with vacuum) on 16 vCPUs, summing to 8.6 min.", "Together these used 4.7 vCPU-hours.", "These runs were for 5 cuts of its faces together."]}}